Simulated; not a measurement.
{"formula": "Er2Nb3Ge4", "space_group": "Pnma", "property": "Bader charges", "method": {"name": "r²SCAN, with Bader's analysis of the density", "program": "our DFT code", "known_error": "In our tests on ten compounds of lanthanides with 4f in the core, our DFT code's charge on the lanthanide was 0.03 to 0.08 e higher than VASP's, and no other element's differed by more."}, "notes": ["Sites are numbered by element in the order of the structure's list, and are given only where an element's atoms differ by 0.05 e or more.", "A Bader charge is not an oxidation state: in a salt it's usually smaller, and in an alloy it also counts how the atoms share the space.", "Our own script averages the atoms' charges, and gives any maximum of the density on a bond between two like atoms of a non-metal or metalloid to those atoms.", "Electrons between the atoms, as in an electride, count as an atom's unless the density has a maximum there.", "The remaining notes are on the crystal's structure and ground state.", "Er is calculated as trivalent, with its 4f electrons held in the core, so their moment and levels are left out. Its PAW file is pslibrary's, regenerated with an added f projector that was set by agreement with VASP."], "values": {"mean_charges_e": {"Er": 1.49, "Nb": 0.77, "Ge": -1.32}, "charges_of_unlike_sites_e": {"Nb1": 0.69, "Nb2": 0.81, "Ge1": -1.24, "Ge2": -1.31, "Ge3": -1.37}, "mean_basin_volumes_Å3": {"Er": 15.7, "Nb": 16.4, "Ge": 21.6}}, "structure": {"cell": {"a": 6.953, "b": 13.471, "c": 7.136}, "sites": [["Er", "8d", 0.0037, 0.0953, 0.1749], ["Nb", "4c", 0.1655, 0.25, 0.5127], ["Nb", "8d", 0.1586, 0.6267, 0.3279], ["Ge", "4c", 0.0412, 0.25, 0.8807], ["Ge", "4c", 0.3055, 0.25, 0.1383], ["Ge", "8d", 0.1759, 0.041, 0.5379]], "relaxed_in": "r²SCAN", "starting_structure": "a calculated one from the Materials Project"}, "ground_state": {"method": "r²SCAN", "program": "our DFT code", "energy_above_hull_meV_per_atom": 0, "magnetic_order_without_4f_moments": "none"}, "run_times": {"this_property": ["Our DFT code, r²SCAN single point with Bader charges (36 atoms, 144 k-points): 2.3 min on 16 vCPUs (Intel Xeon)."]}}